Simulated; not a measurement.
{"formula": "Ba2YAlSe5", "space_group": "P-1", "property": "point defect", "of": {"defect": "N on Se's site", "site": ["Se", "2i", 0.2117, 0.4076, 0.9252]}, "method": {"name": "r²SCAN+rVV10 supercell at one k-point, searched from several starting structures in PBEsol, corrected for its size, and set against HSE06's band edges", "program": "VASP 6.6.1, with our DFT code for the band edges and the permittivity, and pydefect 0.10.1 for the correction", "known_error": "Twenty-four acceptors' levels were 0.26 eV from measured ones on average, and mostly too deep; formation energies were 0.5 eV off for Schottky and Frenkel pairs, nearly all in halides, and a like calculation of neutral oxygen vacancies was 0.8 eV off."}, "notes": ["Charges from +1 to −1 were calculated, in a supercell of 54 atoms whose images lie 10.6 Å apart. There, at one mean-value k-point, away from Γ, VASP relaxed twelve defect structures with PBEsol, and then, with r²SCAN+rVV10, the best at each charge that the defect held. A relaxation stops, often at its first step in the second functional, once it is predicted to gain under 4 meV more in the first or 8 meV in the second, and that gain is counted. One that runs out of steps may have up to 50 meV left. The size correction (after Kumagai and Oba) uses a static permittivity of 11.5 to 12.5 by axis. Of three sites it is on the one that is lowest at a charge of −1, by 0.58 and 0.73 eV in PBEsol. Its other charges were started only there, and on another site its levels may differ. Of the five sites that Se has, only three were calculated.", "N₂ is taken as no richer than at 1000 K and 1 bar, and all else is at 0 K.", "The remaining notes are on the crystal's structure and ground state.", "The gap in r²SCAN+rVV10 is typically 20 to 30% too narrow, by our tests."], "caution": "Some of these results are doubtful; see the notes after them.", "structure": {"cell": {"a": 7.293, "b": 8.683, "c": 9.424, "alpha": 103.57, "beta": 102.9, "gamma": 107.46}, "sites": [["Ba", "2i", 0.1308, 0.4759, 0.2893], ["Ba", "2i", 0.1627, 0.991, 0.2951], ["Y", "2i", 0.4977, 0.2295, 0.998], ["Al", "2i", 0.3044, 0.3717, 0.6899], ["Se", "2i", 0.008, 0.7582, 0.5057], ["Se", "2i", 0.2037, 0.9108, 0.9453], ["Se", "2i", 0.2117, 0.4076, 0.9252], ["Se", "2i", 0.4815, 0.6499, 0.6876], ["Se", "2i", 0.488, 0.1866, 0.6852]], "relaxed_in": "r²SCAN+rVV10", "starting_structure": "a guess, made by putting other elements into another crystal's structure, and relaxing or resizing it with learned potentials"}, "values": {"host_band_gap_eV": 2.53, "stable_charges": [1, -1], "further_charges_may_be_stable": true, "transition_levels": [{"charges": "+1/-1", "above_valence_band_eV": 0.7, "below_conduction_band_eV": 1.83}], "formation_energy_with_fermi_level_at_valence_band_top_eV": {"+1": 2.79, "-1": 4.18}, "formation_energy_with_fermi_level_in_mid_gap_eV": 2.92, "growth_for_these_energies": {"favours_the_defect": "most", "chemical_potentials_from_elements_at_0_K_eV": {"N": -1.03, "Se": -0.49}, "in_equilibrium_with": ["N₂ gas at 1000 K and 1 bar", "solid BaY₂Se₄ from the Materials Project", "solid AlN from the Materials Project", "solid BaSe from the Materials Project"]}}, "ground_state": {"method": "r²SCAN+rVV10", "program": "our DFT code", "energy_above_hull_meV_per_atom": 0, "magnetic_order": "none"}, "notes_on_the_results": {"notes": ["Aligned by the mean electrostatic potential, HSE06's valence-band top lies 0.30 eV below r²SCAN+rVV10's, and its conduction-band bottom 0.17 eV above r²SCAN+rVV10's, whose gap is 2.06 eV with the supercell's settings. Unless it is said below, a deep level stays put while those edges move, so its depth changes by that edge's shift.", "The level (+1/−1) takes more than one electron at once, but there the charge 0 lies 0.10 eV higher with its hole self-trapped (and its self-interaction taken out), so near that a negative U isn't shown.", "At a charge of −1, it has 1 Al at 1.85 Å and 2 Y at 2.24 Å, where Se had 1 Al at 2.44 Å, 2 Y at 3.00 to 3.03 Å and 1 Ba at 3.40 Å (of which 1 Ba is now 3.69 Å away), and lies 0.7 Å off the site. At a charge of +1, it has 1 Al at 1.91 Å, 1 Se at 1.97 Å and 2 Y at 2.43 to 2.46 Å, where Se had 1 Al at 2.44 Å, 2 Y at 3.00 to 3.03 Å and 1 Ba at 3.40 Å (of which 1 Ba is now 4.65 Å away), and lies 1.5 Å off the site.", "The following capture's numbers are only for information, and aren't settled, since one of its two states is never stable. At a charge of 0 the defect can capture an electron from the conduction-band bottom, which frees 1.93 eV. The atoms then move, by 5.3 amu^½ Å in mass-weighted distance, and give 0.84 eV to phonons, so the emission peaks at 1.09 eV. Of that relaxation, 0.18 eV is the correction for the cell's size, mostly for the ions' polarisation beyond it. The motion and its forces are only those within the cell. By the forces that set off that motion, the phonons' mean energy is 25 meV, and so the Huang–Rhys factor is 33. That makes the band 0.34 eV wide at half its height in the cold, and 0.51 eV at 300 K. The two states' parabolas cross 0.36 eV up, which is the classical barrier to capture without light. Any error in HSE06's gap passes into these energies. This capture is at the level (0/−1), 0.60 eV above the valence-band top and 1.93 eV below the conduction-band bottom. That isn't among the levels above, since the state at a charge of 0 misses being stable by 0.10 eV where it comes nearest. In that state the hole traps itself. 48% of its orbital is on one N, with 27% in all on two Se and 13% in all on two Y nearby. The N's bond to Al, of 1.85 Å, lengthens by 0.02 Å, and its 2 bonds to Y, of 2.24 Å, lengthen by 0.12 Å.", "With the Fermi level at the valence-band top, the formation energy is 3.58 eV at a charge of 0. By these runs that charge is never stable.", "Only the nearest neighbours are listed, so longer bonds may be left out. HSE06 often makes so wide a gap too narrow, by a few tenths of an eV or, in the widest, by over 2 eV, so levels may lie further from one edge or both than is given, and one just inside the true gap may be missed. The edges' error also passes into the formation energies of charged states, and of those with a shallow or localised carrier."]}, "run_times": {"this_property": ["Our DFT code, r²SCAN single point (18 atoms, 24 k-points): 19 s on 4 vCPUs (AMD EPYC).", "Our DFT code, r²SCAN single point (18 atoms, 80 k-points): 17 s on 16 vCPUs (AMD EPYC).", "Our DFT code, r²SCAN single point with band energies, 3 runs (18 atoms, 24 k-points): from 10 s (bands at 14 k-points) to 22 s (bands at 93 k-points) on 16 vCPUs (AMD EPYC), summing to 44 s.", "Our DFT code, HSE06 single point with band energies (18 atoms, 24 k-points, bands at 1 k-point): 3.9 min on 32 vCPUs (Intel Xeon).", "Our DFT code, r²SCAN single point with band energies (18 atoms, 36 k-points, bands at 4 k-points): 8 s on 16 vCPUs (AMD EPYC).", "Our DFT code, r²SCAN DFPT Γ-point phonons, permittivity and Born charges with their ground state (18 atoms, 36 k-points, further k-points of its own for the field's response): 94 s on 16 vCPUs (AMD EPYC).", "pydefect, finite-size charge corrections, 18 runs: 1 to 4 s each on 4 vCPUs (AMD EPYC), summing to 45 s.", "Its runs, timed or not, include those on the perfect crystal, and any on an element, but not those behind its hull of competing phases."]}}